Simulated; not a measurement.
{"formula": "Sc6Si2BiSe3", "space_group": "C2/m", "property": "electric field gradients and quadrupole couplings", "method": {"name": "r²SCAN", "program": "dft", "known_error": "In our tests on 74 crystals, 83 quadrupole couplings of various elements lay typically 10% from the measured ones, and within 25% four times in five, though small ones can be far off."}, "notes": ["The gradients are for atoms at rest. Vzz is the tensor's principal value of largest size. A coupling is the size of eQVzz/h, for the isotope's tabulated quadrupole moment Q (Stone, IAEA, INDC(NDS)-0833, 2021, and for Bi arXiv:2503.19488). A site's number counts its element's sites in the structure's order. The gradients are calculated with harder PAW data than usual, which can change the gradients at elements other than Bi by about a tenth.", "Spin–orbit coupling is left out, which can move the gradients at and beside Bi. In our tests it moved some heavy elements' by next to nothing, and Bi's in Bi₂Se₃ by over half."], "caution": "Some of these results are doubtful; see the notes after them.", "values": {"sites": {"Sc1": {"Vzz_1e21_V_per_m2": 0.48, "asymmetry": 0.46, "isotope": "45Sc", "quadrupole_coupling_size_MHz": 2.54, "highest_NQR_line_MHz": 0.533}, "Sc2": {"Vzz_1e21_V_per_m2": -0.31, "asymmetry": 0.81, "isotope": "45Sc", "quadrupole_coupling_size_MHz": 1.63, "highest_NQR_line_MHz": 0.324}, "Sc3": {"Vzz_1e21_V_per_m2": -0.35, "asymmetry": 0.23, "isotope": "45Sc", "quadrupole_coupling_size_MHz": 1.84, "highest_NQR_line_MHz": 0.392}, "Si": {"Vzz_1e21_V_per_m2": -0.46, "asymmetry": 0.0}, "Bi": {"Vzz_1e21_V_per_m2": -4.06, "asymmetry": 0.51, "Vzz_axis": "at 48° to its shortest bond (to Sc)", "isotope": "209Bi", "quadrupole_coupling_size_MHz": 41.4, "highest_NQR_line_MHz": 6.76}, "Se1": {"Vzz_1e21_V_per_m2": -2.35, "asymmetry": 0.3}, "Se2": {"Vzz_1e21_V_per_m2": -1.71, "asymmetry": 0.68}}}, "structure": {"cell": {"a": 17.214, "b": 3.925, "c": 7.947, "beta": 103.54}, "sites": [["Sc", "4i", 0.1718, 0, 0.5763], ["Sc", "4i", 0.1738, 0, 0.1057], ["Sc", "4i", 0.492, 0, 0.732], ["Si", "4i", 0.3322, 0, 0.6632], ["Bi", "2a", 0, 0, 0], ["Se", "2c", 0, 0, 0.5], ["Se", "4i", 0.3359, 0, 0.166]], "relaxed_in": "r²SCAN", "starting_structure": "a calculated one from the Alexandria database"}, "ground_state": {"method": "r²SCAN", "program": "dft", "energy_above_hull_meV_per_atom": 57, "magnetic_order": "none"}, "notes_on_the_results": {"notes": ["At Bi, a coarser mesh of k-points changes the gradient by 6%.", "By Löwdin's projections, Bi's p orbital along the axis of Vzz holds 1.36 electrons, and the two across it 1.32 each on average. These counts move charge from anions to cations, so they compare only between sites with like neighbours, and to about 0.03 electron. In our tests an imbalance of under 0.2 electron followed the gradient poorly.", "At Sc1, Sc2, Sc3, Si, Se1 and Se2, a coarser mesh of k-points may change the gradient by up to a quarter, or by 0.04 × 10²¹ V/m² where it is small.", "Where the asymmetry is near 1, Vzz's sign and axis say little."]}, "run_times": {"this_property": ["r²SCAN single point with electric field gradients, 2 runs (12 atoms, 800 eV cutoff): 37 s (405 k-points) and 61 s (756 k-points) on 16 vCPUs (AMD EPYC).", "r²SCAN single point (12 atoms, 405 k-points): 21 s on 16 vCPUs (AMD EPYC).", "Together these used 32 vCPU-minutes."]}}